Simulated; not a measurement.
{"formula": "SrCF", "space_group": "C2/m", "property": "spin–orbit splittings at the band edges", "method": {"name": "r²SCAN with spin–orbit coupling", "program": "dft", "known_error": "In our tests on 11 semiconductors with no atom heavier than tellurium, r²SCAN's split-off energies were typically 5% under the measured ones (in Carrier and Wei, arXiv:cond-mat/0403409), while its gaps are usually too narrow, and its spin splittings have had only one test against measurement (Sakano et al., arXiv:1205.3005)."}, "notes": ["The bands, and so the gap, were made self-consistent with spin–orbit coupling, with no atom moved.", "The crystal has an inversion, which with time reversal keeps every level twofold, so no band's spins are split.", "Coordinates of k are in the reciprocal axes of the conventional cell.", "The remaining notes are on the crystal's structure and ground state.", "The gap in r²SCAN is typically 20 to 30% too narrow, by our tests."], "structure": {"cell": {"a": 7.198, "b": 4.097, "c": 7.235, "beta": 95.52}, "sites": [["Sr", "4i", 0.1469, 0, 0.2676], ["C", "4i", 0.453, 0, 0.0682], ["F", "4i", 0.1775, 0, 0.613]], "relaxed_in": "r²SCAN", "starting_structure": "a calculated one from the Alexandria database"}, "values": {"r²SCAN_gap_without_the_coupling_eV": 3.97, "r²SCAN_gap_with_the_coupling_eV": 3.97, "valence_top_at": "zone-boundary point k = (1, 0, −0.5)", "conduction_bottom_at": "zone-boundary point k = (0.5, 0.5, 0)", "valence_spin_splitting_meV": 0, "valence_spin_splitting_coefficient_α_eV_Å": 0, "conduction_spin_splitting_meV": 0, "conduction_spin_splitting_coefficient_α_eV_Å": 0}, "ground_state": {"method": "r²SCAN", "program": "dft", "energy_above_hull_meV_per_atom": 16, "magnetic_order": "none"}, "notes_on_the_results": {"notes": ["Without the coupling, neither edge is a threefold level that lies clear of the other bands, so no split-off energy is given."]}, "run_times": {"this_property": ["r²SCAN+SOC single point with band energies (6 atoms, 96 k-points, with a search for the band edges over many further k-points): 10 s on 16 vCPUs (AMD EPYC)."]}}